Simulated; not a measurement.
{"formula": "FeV(PO4)2(OH)2", "space_group": "P-1", "property": "relaxed structure and formation energy", "method": {"name": "r²SCAN+U (U = 2.5 eV on Fe and 1 eV on V)", "program": "dft", "known_error": "On oxides and halides with a U in our tests, it missed measured formation enthalpies by 0.03 eV per atom and volumes by 1% on average. Its competing phases and elements may have used any of our builds. Put on one zero, their energies agreed within 0.13 meV per atom in nine of ten, but about one magnetic run in fifty ended in another state."}, "notes": ["The hull is built from a list of measured and predicted phases of these elements, in the same method. Most of those were relaxed by a learned potential and then loosely by DFT, which in a few left the potential's cell as it was.", "The energies of the metals with a U, and of O₂, F₂ and Cl₂, each have a shift that is fitted to measured formation enthalpies.", "A label such as O1 counts that element's sites, in the structure's order.", "Its gap is called direct or indirect in the zone of the magnetic cell, which is twice as large as the crystal's primitive cell and folds its bands.", "In our tests on oxides, the gap in r²SCAN with a U missed measured ones by 0.5 eV on average, and was about as often too wide as too narrow.", "r²SCAN+U can choose the wrong magnetic order, or give one to a crystal that really has none."], "values": {"formation_energy_eV_per_atom": -2.058, "energy_above_hull_meV_per_atom": 33, "band_gap_eV": 1.75, "gap_is_direct": false, "least_direct_gap_eV": 1.8, "density_g_per_cm3": 3.37, "volume_Å3_per_atom": 10.17, "magnetic_order": "antiferromagnetic", "kind_of_order_is_decided_in_this_method": true, "net_moment_μB_per_formula_unit": 0.0, "dimensions_of_bonding": 3, "is_polar": false, "nearest_neighbours_Å": {"H–O": 0.99, "P–O": 1.51, "V–O": 1.8, "Fe–O": 1.97}, "neighbours": {"Fe": "6 O (2 at 1.97, 2 at 2.02 and 2 at 2.06 Å) [FeO₆ octahedron]", "V": "6 O (2 at 1.80, 2 at 1.88 and 2 at 1.90 Å) [VO₆ octahedron]", "H": "1 O at 0.99 Å, facing 1 O at 1.82 Å (O–H···O 175°)", "P": "4 O at 1.51 to 1.57 Å", "O1 and O3": "1 P at 1.51 to 1.52 Å and 1 Fe at 1.97 to 2.02 Å (P–O–Fe 136 to 138°)", "O2 and O4": "1 P at 1.53 to 1.57 Å and 1 V at 1.80 to 1.88 Å (P–O–V 143 to 152°)", "O5": "1 H at 0.99 Å, 1 V at 1.90 Å and 1 Fe at 2.06 Å (V–O–Fe 139°)"}, "shortest_distances_of_other_pairs_Å": {"Fe–V": 3.7}, "lowest_mixture_of_other_formulas": [{"formula": "FePO4·H2O", "space_group": "C2/c", "share_of_atoms": 0.562, "formation_energy_eV_per_atom": -1.853, "structure_is_from": "the Materials Project"}, {"formula": "VO(PO4)", "space_group": "P4/n", "share_of_atoms": 0.438, "formation_energy_eV_per_atom": -2.397, "structure_is_from": "the Materials Project"}], "energy_above_that_mixture_meV_per_atom": 33}, "structure": {"cell": {"a": 5.022, "b": 5.117, "c": 7.192, "alpha": 109.74, "beta": 107.94, "gamma": 93.28}, "sites": [["Fe", "1a", 0, 0, 0], ["V", "1f", 0.5, 0, 0.5], ["H", "2i", 0.4682, 0.844, 0.7783], ["P", "2i", 0.1364, 0.3865, 0.7503], ["O", "2i", 0.1561, 0.704, 0.8169], ["O", "2i", 0.1672, 0.7646, 0.4138], ["O", "2i", 0.1879, 0.2822, 0.9297], ["O", "2i", 0.3463, 0.3056, 0.633], ["O", "2i", 0.3724, 0.0706, 0.2475]], "relaxed_in": "r²SCAN+U (U = 2.5 eV on Fe and 1 eV on V)", "before_relaxation": {"source": "a calculated one from the Alexandria database", "space_group": "P-1", "cell": {"a": 5.098, "b": 5.182, "c": 7.307, "alpha": 109.81, "beta": 107.94, "gamma": 92.91}, "sites": [["Fe", "1a", 0, 0, 0], ["V", "1f", 0.5, 0, 0.5], ["H", "2i", 0.4699, 0.8391, 0.7767], ["P", "2i", 0.1312, 0.385, 0.7514], ["O", "2i", 0.1606, 0.7022, 0.8209], ["O", "2i", 0.1727, 0.7544, 0.409], ["O", "2i", 0.1815, 0.2772, 0.9272], ["O", "2i", 0.3348, 0.2976, 0.6312], ["O", "2i", 0.3715, 0.0748, 0.2483]]}}, "notes_on_the_results": {"notes": ["DFT reaches this structure both by itself and after a learned potential has taken the relaxation's first steps. No distortion of lower symmetry was looked for, except any that an order of spins or orbitals brings, so the crystal may be unstable against one.", "Through its 6 O, Fe shares corners with 2 V and 4 P. Through its 6 O, V shares corners with 2 Fe and 4 P. Through its 4 O, P shares corners with 2 Fe and 2 V.", "The formation energy is relative to Fe's fitted energy, V's fitted energy, H₂ molecules, black P (measured enthalpies usually start from red P or else from white P, which lies higher) and O₂'s fitted energy.", "Another structure of this formula, one from the Materials Project in space group P-1 too, lies 2 meV per atom above the crystal, which counts as a tie, and has nearly the same volume.", "Occupations of the d shells' natural orbitals, out of 1 for each spin, with U = 2.5 eV on Fe and 1 eV on V: Fe, majority 1.00, 0.99 × 4 and minority 0.23, 0.22, 0.09 × 2, 0.06; V, 0.37, 0.35, 0.29, 0.27, 0.23 in both spins."]}, "run_times": {"relaxation_and_ground_state": ["The learned potential PET-OMat, first guess at the structure, which DFT may not use (16 atoms): 13 s on 4 vCPUs (AMD EPYC).", "r²SCAN+U single point, 18 runs (spin-polarised): from 5 s (16 atoms, 72 k-points) to 55 s (32 atoms, 140 k-points) on 16 vCPUs, summing to 3.4 min.", "r²SCAN+U single point (16 atoms, 72 k-points, light settings): 22 s on 4 vCPUs (Intel Xeon).", "r²SCAN+U relaxation, 2 runs (16 atoms, spin-polarised): 12 s (72 k-points, 9 steps) and 18 s (45 k-points, 7 steps) on 16 vCPUs.", "r²SCAN+U single point with band energies, 3 runs (32 atoms, 140 k-points, spin-polarised): from 29 s (bands at 30 k-points) to 88 s (bands at 67 k-points) on 16 vCPUs, summing to 2.6 min.", "Together these used 1.8 vCPU-hours."]}}